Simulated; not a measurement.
{"material": "amorphous B₀.₆Hf₀.₄O₁.₇ on monolayer MoTe₂", "family": "amorphous insulators on monolayer channels", "design": {"channel": "MoTe2", "host": "B", "guest": "Hf", "share": 0.4, "nitrogen": 0}, "what": "one periodic stack of amorphous B₀.₆Hf₀.₄O₁.₇ and monolayer MoTe₂, with two interfaces", "formula": "Hf24Mo12B36H8O106Te24", "method": "A stack is periodic, with one perfect trigonal prismatic sheet of 12 formula units between the two faces of a film of the insulator. The film was melted and quenched alone by the learned potential PET-MAD, with every mass set to 25 u, and four hydrogens on each face, which extra anions balance (two H₂O in an oxide). Restraints kept it within 21 Å, the anions apart, and each hydrogen on an anion near its face. That potential, with D3's dispersion, laid the sheet on the film and set the stack's height. Then r²SCAN+rVV10 relaxed its atoms for up to about eight steps at Γ, and r²SCAN at one other k-point lined up the sheet and the film's middle by the potentials at their atoms. The insulator's edges are medians over 6 cells of the glass alone, which PET-MAD quenched and r²SCAN relaxed. They are from PBE0 with 1/ε∞ of exact exchange, in one snapshot of PET-MAD's zero-point and 300 K vibrations. The sheet is cut from the 2H crystal, as r²SCAN+rVV10 relaxes that. Its edges are the free sheet's in HSE06, each moved as spin–orbit coupling moves r²SCAN's. The code is our DFT code, but for the crystal, the spin–orbit shifts and the glass's ε∞, which are VASP's.", "check_against_measurements": {"summary": "This method failed its check, against 20 barriers for holes by photoemission on MoS₂ and WS₂ of one or more layers. A change of insulator was 1.31 eV off (root mean square), where 0.5 was allowed and predicting no change gives 1.28. The values were 1.0 eV off, and the worst, one each of TiO₂ and ZnO, 2.5 eV. Three changes of channel on silica were 0.95 eV off, against 0.57. Six conduction edges by internal photoemission were from 0.4 eV too low to 1.4 eV too high. These figures are from before hydrogen was tethered to the anions in the melt. The channel's gap, which the barrier for electrons subtracts, is unchecked, as are the density, the permittivity and the bonds.", "properties": {}}, "caveats": ["The barriers rest on the dipoles of the film's faces, which the potential and the assumed amount of hydrogen set, and the standard errors leave that out. The potential feels no long-range field, and nothing keeps a film unpolarised. So a stack's barriers are for the film's middle, between faces whose own can differ by 2 eV. An insulator that is grown on a sheet may meet it quite differently, and its screening of the sheet's gap isn't included.", "A stack has a gap if r²SCAN gives it over 0.3 eV at its one k-point. The others are averaged in, and the mean is unsound if they are the majority.", "By our own rule, a cell is partly crystallised if its cations' strongest Bragg peak is over half a perfect crystal's. Glassy ones have 0.15 to 0.4 of it, and some lie between.", "The hybrid's gaps of these glasses can miss those of real films by about 2 eV either way. Silica's is 9.9 eV against a measured 8.9 (Afanas'ev and Stesmans, 2000).", "The quick quench leaves defects in some films, such as molecules of water, or silicon with under four anions."], "this_stack": {"electron_barrier_ev": 2.465, "hole_barrier_ev": 4.049, "r2scan_gap_at_one_k_point_ev": 1.523}, "mean_of_all_stacks": {"electron_barrier_ev": 2.137, "hole_barrier_ev": 4.378, "percent_with_a_gap": 100.0}, "partly_crystallised": false, "strongest_bragg_peak_of_the_cations": 0.105, "closest_pair_across_without_hydrogen": {"atoms": "Te–B", "angstrom": 3.23}, "hydrogens_on_no_anion": 0, "oxygens_with_two_or_more_hydrogens": 1, "quench_ps": 15.0, "structure_from_learned_potential": {"lattice_angstrom": [[12.271, 0.0, 0.0], [-6.135, 10.627, 0.0], [0.0, 0.0, 26.868]], "sites_fractional": [["Mo", 0.1607, 0.6695, 0.057], ["Te", 0.8274, 0.3362, 0.9913], ["Te", 0.8273, 0.3376, 0.1254], ["Mo", 0.3275, 0.0041, 0.0578], ["Te", 0.993, 0.6695, 0.9908], ["Te", 0.9957, 0.6707, 0.1239], ["Mo", 0.1606, 0.1701, 0.0589], ["Te", 0.8275, 0.8402, 0.9935], ["Te", 0.8285, 0.8374, 0.1253], ["Mo", 0.3273, 0.5032, 0.059], ["Te", 0.9937, 0.1702, 0.9922], ["Te", 0.9943, 0.1712, 0.1259], ["Mo", 0.4944, 0.8368, 0.0585], ["Te", 0.1608, 0.5015, 0.9911], ["Te", 0.1606, 0.5048, 0.1251], ["Mo", 0.4925, 0.3353, 0.0593], ["Te", 0.1611, 0.0044, 0.991], ["Te", 0.1617, 0.0036, 0.1255], ["Mo", 0.6604, 0.6698, 0.0592], ["Te", 0.327, 0.3362, 0.9918], ["Te", 0.3273, 0.3367, 0.1261], ["Mo", 0.8269, 0.0055, 0.0594], ["Te", 0.4939, 0.6694, 0.9922], ["Te", 0.4943, 0.6701, 0.1258], ["Mo", 0.6606, 0.1705, 0.0587], ["Te", 0.3285, 0.8373, 0.9909], ["Te", 0.3254, 0.8361, 0.1238], ["Mo", 0.8274, 0.5032, 0.0582], ["Te", 0.4943, 0.1708, 0.9913], ["Te", 0.4935, 0.1689, 0.1256], ["Mo", 0.9956, 0.8379, 0.0581], ["Te", 0.6574, 0.4999, 0.9931], ["Te", 0.6612, 0.5031, 0.1254], ["Mo", 0.9939, 0.3372, 0.0587], ["Te", 0.6609, 0.0041, 0.9918], ["Te", 0.6595, 0.0036, 0.1261], ["O", 0.5808, 0.328, 0.4625], ["Hf", 0.1336, 0.2118, 0.4568], ["B", 0.324, 0.074, 0.8236], ["O", 0.2697, 0.3877, 0.4449], ["O", 0.7855, 0.9689, 0.3554], ["B", 0.0123, 0.3398, 0.3564], ["B", 0.4256, 0.7315, 0.507], ["O", 0.8416, 0.6279, 0.8165], ["O", 0.567, 0.2709, 0.6496], ["B", 0.0512, 0.2957, 0.7103], ["B", 0.5273, 0.2325, 0.4245], ["B", 0.7645, 0.9847, 0.307], ["O", 0.9769, 0.8835, 0.7816], ["B", 0.0476, 0.6876, 0.266], ["O", 0.5633, 0.6503, 0.8772], ["O", 0.481, 0.3472, 0.7064], ["O", 0.2264, 0.2658, 0.8233], ["B", 0.9489, 0.0791, 0.6803], ["O", 0.6394, 0.2395, 0.7385], ["O", 0.6315, 0.078, 0.5236], ["O", 0.0734, 0.9802, 0.3162], ["O", 0.6251, 0.2681, 0.3859], ["B", 0.1792, 0.6933, 0.8135], ["B", 0.3637, 0.6959, 0.6932], ["O", 0.3054, 0.7755, 0.8112], ["O", 0.3, 0.7881, 0.3205], ["O", 0.3516, 0.9799, 0.8368], ["O", 0.9402, 0.6253, 0.4039], ["O", 0.614, 0.4514, 0.7786], ["Hf", 0.0375, 0.8062, 0.3735], ["B", 0.1016, 0.8935, 0.6799], ["O", 0.8112, 0.1656, 0.4453], ["O", 0.2981, 0.1269, 0.3001], ["B", 0.7778, 0.9895, 0.7256], ["O", 0.7157, 0.9478, 0.4572], ["O", 0.3698, 0.9444, 0.7526], ["O", 0.4173, 0.1935, 0.8152], ["O", 0.009, 0.2263, 0.3526], ["Hf", 0.6542, 0.1512, 0.6804], ["O", 0.2305, 0.1336, 0.4856], ["O", 0.934, 0.5349, 0.6078], ["O", 0.1606, 0.7072, 0.247], ["Hf", 0.9785, 0.5071, 0.6807], ["O", 0.479, 0.4493, 0.8474], ["O", 0.5044, 0.5447, 0.3742], ["O", 0.9406, 0.6231, 0.2371], ["Hf", 0.9777, 0.0495, 0.3564], ["O", 0.4894, 0.9894, 0.6786], ["B", 0.1782, 0.7475, 0.6764], ["O", 0.4128, 0.6911, 0.7377], ["B", 0.4611, 0.5413, 0.8679], ["Hf", 0.4171, 0.3343, 0.7819], ["O", 0.1226, 0.449, 0.3653], ["O", 0.5386, 0.9507, 0.3884], ["O", 0.3433, 0.1523, 0.6644], ["O", 0.6033, 0.3678, 0.5506], ["B", 0.8367, 0.6365, 0.2435], ["Hf", 0.8006, 0.8331, 0.4535], ["O", 0.194, 0.8688, 0.6669], ["O", 0.5042, 0.7164, 0.3277], ["O", 0.0821, 0.7002, 0.5519], ["Hf", 0.4641, 0.5384, 0.4467], ["B", 0.7131, 0.1262, 0.5618], ["O", 0.3007, 0.287, 0.5671], ["O", 0.9004, 0.9964, 0.6428], ["O", 0.1414, 0.1082, 0.3997], ["B", 0.2737, 0.7617, 0.2724], ["O", 0.8027, 0.3516, 0.668], ["O", 0.1269, 0.6029, 0.4612], ["Hf", 0.6791, 0.4062, 0.7151], ["O", 0.9051, 0.7679, 0.4939], ["B", 0.7027, 0.7695, 0.7546], ["O", 0.8838, 0.7607, 0.5849], ["Hf", 0.7966, 0.7059, 0.6522], ["O", 0.5688, 0.3427, 0.2836], ["B", 0.5517, 0.361, 0.5063], ["O", 0.0217, 0.207, 0.6727], ["Hf", 0.7345, 0.3765, 0.598], ["Hf", 0.0275, 0.6813, 0.48], ["O", 0.1329, 0.0137, 0.6961], ["O", 0.7174, 0.5333, 0.2454], ["O", 0.7244, 0.5211, 0.6474], ["O", 0.7739, 0.659, 0.8969], ["O", 0.7622, 0.7142, 0.7271], ["B", 0.2009, 0.0284, 0.3231], ["O", 0.0519, 0.3716, 0.857], ["O", 0.8672, 0.5344, 0.7301], ["O", 0.6574, 0.7333, 0.6338], ["Hf", 0.4933, 0.8742, 0.3243], ["O", 0.0573, 0.407, 0.7009], ["O", 0.9471, 0.4909, 0.8664], ["O", 0.3746, 0.6177, 0.3986], ["B", 0.4491, 0.611, 0.7573], ["O", 0.6906, 0.8696, 0.7354], ["B", 0.2488, 0.1247, 0.6972], ["B", 0.1785, 0.1926, 0.5623], ["O", 0.3845, 0.799, 0.2449], ["O", 0.9325, 0.0598, 0.4406], ["Hf", 0.2685, 0.0514, 0.4322], ["B", 0.6818, 0.4513, 0.285], ["B", 0.0503, 0.637, 0.5941], ["O", 0.5081, 0.0637, 0.2994], ["O", 0.9031, 0.3494, 0.3554], ["O", 0.032, 0.3232, 0.4545], ["O", 0.1456, 0.5652, 0.8202], ["O", 0.1349, 0.6576, 0.6345], ["Hf", 0.9396, 0.0574, 0.5733], ["B", 0.4013, 0.3939, 0.5516], ["O", 0.4627, 0.0963, 0.4475], ["Hf", 0.2001, 0.5114, 0.4306], ["O", 0.4205, 0.8227, 0.4802], ["O", 0.335, 0.5191, 0.8702], ["B", 0.8472, 0.4189, 0.5], ["O", 0.0789, 0.2712, 0.7574], ["Hf", 0.4944, 0.6603, 0.6043], ["O", 0.4929, 0.7641, 0.5505], ["Hf", 0.6699, 0.6028, 0.8249], ["O", 0.9071, 0.8541, 0.3922], ["B", 0.0411, 0.4746, 0.8493], ["O", 0.3605, 0.4871, 0.7675], ["O", 0.1191, 0.091, 0.5912], ["O", 0.0915, 0.7271, 0.8123], ["O", 0.4142, 0.2167, 0.3963], ["B", 0.343, 0.8998, 0.8006], ["Hf", 0.9629, 0.7124, 0.7623], ["O", 0.2271, 0.964, 0.36], ["O", 0.8195, 0.115, 0.5643], ["O", 0.7621, 0.8035, 0.8072], ["Hf", 0.0943, 0.093, 0.7853], ["B", 0.4595, 0.2566, 0.6713], ["B", 0.4611, 0.6255, 0.362], ["O", 0.7504, 0.0755, 0.7076], ["O", 0.8222, 0.3469, 0.54], ["O", 0.8807, 0.0256, 0.281], ["O", 0.6598, 0.9669, 0.2848], ["O", 0.2008, 0.0374, 0.8177], ["O", 0.9372, 0.0135, 0.83], ["O", 0.6852, 0.1798, 0.6028], ["Hf", 0.4739, 0.1984, 0.3264], ["O", 0.6397, 0.6795, 0.4596], ["B", 0.8894, 0.8987, 0.8087], ["O", 0.8519, 0.7543, 0.2444], ["O", 0.9801, 0.7978, 0.6852], ["O", 0.8547, 0.901, 0.531], ["O", 0.1338, 0.8568, 0.4421], ["O", 0.363, 0.6326, 0.6532], ["O", 0.3177, 0.7819, 0.6901], ["O", 0.4598, 0.4024, 0.5039], ["O", 0.7619, 0.4805, 0.324], ["O", 0.8577, 0.5323, 0.4982], ["Hf", 0.1905, 0.3981, 0.8103], ["O", 0.0983, 0.6783, 0.7172], ["O", 0.9111, 0.0326, 0.7287], ["Hf", 0.8174, 0.4326, 0.3836], ["O", 0.0901, 0.2088, 0.5324], ["O", 0.2569, 0.1992, 0.7363], ["O", 0.8673, 0.3745, 0.4534], ["B", 0.3956, 0.913, 0.7073], ["O", 0.4538, 0.4967, 0.5801], ["O", 0.5724, 0.6567, 0.7701], ["Hf", 0.5509, 0.9905, 0.4602], ["B", 0.8203, 0.0595, 0.4469], ["B", 0.9089, 0.2862, 0.4518], ["O", 0.0381, 0.7284, 0.3108], ["B", 0.8854, 0.8043, 0.5398], ["O", 0.3705, 0.6066, 0.4913], ["H", 0.3791, 0.7963, 0.2091], ["H", 0.7737, 0.7522, 0.2509], ["H", 0.5873, 0.0935, 0.2823], ["H", 0.8896, 0.0489, 0.2466], ["H", 0.9366, 0.556, 0.8501], ["H", 0.3355, 0.5946, 0.8807], ["H", 0.8596, 0.6898, 0.8856], ["H", 0.7683, 0.7247, 0.9149]]}, "structure_after_r2scan": {"lattice_angstrom": [[12.271, 0.0, 0.0], [-6.135, 10.627, 0.0], [0.0, 0.0, 26.868]], "sites_fractional": [["Mo", 0.1051, 0.669, 0.0599], ["Te", 0.7671, 0.3361, 0.9923], ["Te", 0.7674, 0.3369, 0.1271], ["Mo", 0.2654, 0.0018, 0.0597], ["Te", 0.9369, 0.6696, 0.9946], ["Te", 0.9345, 0.6701, 0.1242], ["Mo", 0.101, 0.1685, 0.0601], ["Te", 0.7665, 0.8376, 0.994], ["Te", 0.7676, 0.8367, 0.1267], ["Mo", 0.264, 0.5001, 0.0603], ["Te", 0.934, 0.1704, 0.9934], ["Te", 0.9336, 0.1702, 0.1264], ["Mo", 0.4356, 0.8402, 0.0601], ["Te", 0.1018, 0.5026, 0.9922], ["Te", 0.1005, 0.5028, 0.128], ["Mo", 0.4326, 0.3363, 0.0606], ["Te", 0.1013, 0.0041, 0.9919], ["Te", 0.1005, 0.0026, 0.1275], ["Mo", 0.601, 0.6681, 0.06], ["Te", 0.2664, 0.3351, 0.9931], ["Te", 0.2659, 0.335, 0.1276], ["Mo", 0.765, 0.0032, 0.0601], ["Te", 0.4328, 0.6696, 0.9942], ["Te", 0.4333, 0.6694, 0.1259], ["Mo", 0.6021, 0.1695, 0.0599], ["Te", 0.2688, 0.8372, 0.9925], ["Te", 0.2677, 0.8374, 0.127], ["Mo", 0.7641, 0.5004, 0.0595], ["Te", 0.4338, 0.1698, 0.9934], ["Te", 0.4337, 0.1687, 0.1267], ["Mo", 0.9358, 0.8399, 0.0595], ["Te", 0.5969, 0.4995, 0.9932], ["Te", 0.5999, 0.5021, 0.1275], ["Mo", 0.9349, 0.339, 0.0598], ["Te", 0.6007, 0.0042, 0.9922], ["Te", 0.6012, 0.0045, 0.1278], ["O", 0.5962, 0.3298, 0.4621], ["Hf", 0.1498, 0.2142, 0.4554], ["B", 0.3285, 0.0707, 0.8197], ["O", 0.2862, 0.3904, 0.4447], ["O", 0.8057, 0.9716, 0.3533], ["B", 0.0316, 0.3421, 0.3574], ["B", 0.4421, 0.736, 0.5048], ["O", 0.8429, 0.6271, 0.8171], ["O", 0.5736, 0.2685, 0.6492], ["B", 0.0561, 0.2955, 0.7098], ["B", 0.5437, 0.2338, 0.4241], ["B", 0.7899, 0.9898, 0.3043], ["O", 0.9774, 0.8791, 0.781], ["B", 0.0795, 0.6817, 0.2681], ["O", 0.5603, 0.6439, 0.8776], ["O", 0.4879, 0.3477, 0.7051], ["O", 0.2277, 0.2584, 0.8223], ["B", 0.9557, 0.0795, 0.6789], ["O", 0.6466, 0.2403, 0.7382], ["O", 0.6484, 0.0816, 0.5233], ["O", 0.0948, 0.9802, 0.3163], ["O", 0.6428, 0.2701, 0.3857], ["B", 0.1832, 0.6886, 0.8157], ["B", 0.3709, 0.6968, 0.6929], ["O", 0.3089, 0.7721, 0.8129], ["O", 0.3335, 0.8016, 0.3215], ["O", 0.3552, 0.9787, 0.8365], ["O", 0.956, 0.6276, 0.4035], ["O", 0.6176, 0.4513, 0.7783], ["Hf", 0.0581, 0.81, 0.3719], ["B", 0.1072, 0.8941, 0.6808], ["O", 0.8284, 0.1675, 0.4449], ["O", 0.3201, 0.1292, 0.3006], ["B", 0.7831, 0.9883, 0.7246], ["O", 0.7334, 0.9501, 0.4569], ["O", 0.3777, 0.9406, 0.7536], ["O", 0.4205, 0.1908, 0.811], ["O", 0.0293, 0.2288, 0.355], ["Hf", 0.6619, 0.1525, 0.6802], ["O", 0.2466, 0.1368, 0.4852], ["O", 0.9409, 0.5357, 0.6076], ["O", 0.192, 0.6968, 0.2509], ["Hf", 0.985, 0.5089, 0.681], ["O", 0.4797, 0.4432, 0.8471], ["O", 0.5234, 0.5455, 0.3742], ["O", 0.9744, 0.6138, 0.239], ["Hf", 0.9979, 0.0507, 0.3553], ["O", 0.4971, 0.9902, 0.6793], ["B", 0.1846, 0.7484, 0.6771], ["O", 0.4136, 0.6881, 0.7381], ["B", 0.4599, 0.5334, 0.8685], ["Hf", 0.4204, 0.3339, 0.7808], ["O", 0.1418, 0.4522, 0.3655], ["O", 0.5692, 0.9637, 0.3873], ["O", 0.3501, 0.15, 0.6649], ["O", 0.6124, 0.3659, 0.5508], ["B", 0.8695, 0.6259, 0.2414], ["Hf", 0.8184, 0.8354, 0.4525], ["O", 0.2005, 0.8703, 0.6686], ["O", 0.5305, 0.7226, 0.3286], ["O", 0.0911, 0.6997, 0.5515], ["Hf", 0.4806, 0.5397, 0.4459], ["B", 0.7299, 0.1322, 0.5614], ["O", 0.3163, 0.2888, 0.5664], ["O", 0.9093, 0.9981, 0.6408], ["O", 0.1607, 0.1107, 0.399], ["B", 0.3062, 0.7649, 0.2741], ["O", 0.8098, 0.3534, 0.6684], ["O", 0.1405, 0.6033, 0.4615], ["Hf", 0.6855, 0.4071, 0.7158], ["O", 0.9202, 0.7702, 0.4943], ["B", 0.7053, 0.7678, 0.7542], ["O", 0.8956, 0.7631, 0.5854], ["Hf", 0.8045, 0.7055, 0.6523], ["O", 0.5908, 0.3416, 0.2823], ["B", 0.5653, 0.3616, 0.5058], ["O", 0.0293, 0.2075, 0.672], ["Hf", 0.7446, 0.3776, 0.5981], ["Hf", 0.0413, 0.6826, 0.4788], ["O", 0.1381, 0.0151, 0.6969], ["O", 0.7506, 0.5203, 0.2401], ["O", 0.7316, 0.5208, 0.6472], ["O", 0.7688, 0.6606, 0.8979], ["O", 0.7639, 0.7127, 0.726], ["B", 0.2233, 0.0309, 0.3233], ["O", 0.0509, 0.364, 0.8568], ["O", 0.8732, 0.5355, 0.7303], ["O", 0.6684, 0.735, 0.6314], ["Hf", 0.5258, 0.8839, 0.3236], ["O", 0.0613, 0.4064, 0.7], ["O", 0.9452, 0.4823, 0.8654], ["O", 0.393, 0.6185, 0.3972], ["B", 0.4508, 0.6091, 0.758], ["O", 0.6948, 0.8692, 0.7348], ["B", 0.2545, 0.1272, 0.6965], ["B", 0.1937, 0.1946, 0.5619], ["O", 0.4172, 0.8072, 0.2459], ["O", 0.9502, 0.0616, 0.4406], ["Hf", 0.2861, 0.0535, 0.4325], ["B", 0.7068, 0.4471, 0.2819], ["B", 0.0577, 0.6373, 0.5939], ["O", 0.5314, 0.0667, 0.298], ["O", 0.9223, 0.3515, 0.3564], ["O", 0.0485, 0.327, 0.4546], ["O", 0.1494, 0.5609, 0.8226], ["O", 0.1404, 0.659, 0.635], ["Hf", 0.9541, 0.0619, 0.5719], ["B", 0.4157, 0.3959, 0.5506], ["O", 0.4813, 0.0993, 0.4471], ["Hf", 0.2186, 0.5157, 0.4306], ["O", 0.4393, 0.8274, 0.4771], ["O", 0.3329, 0.507, 0.8721], ["B", 0.8592, 0.4199, 0.4996], ["O", 0.0815, 0.2704, 0.7568], ["Hf", 0.5052, 0.6631, 0.6029], ["O", 0.5064, 0.768, 0.549], ["Hf", 0.6715, 0.6016, 0.826], ["O", 0.9267, 0.858, 0.3916], ["B", 0.0413, 0.4681, 0.8499], ["O", 0.362, 0.4859, 0.7687], ["O", 0.1327, 0.0943, 0.5916], ["O", 0.0945, 0.7214, 0.8139], ["O", 0.4314, 0.2177, 0.3957], ["B", 0.3473, 0.8962, 0.8016], ["Hf", 0.9673, 0.7098, 0.7647], ["O", 0.2483, 0.9672, 0.361], ["O", 0.8384, 0.1245, 0.5632], ["O", 0.7642, 0.8019, 0.8067], ["Hf", 0.0973, 0.0897, 0.7822], ["B", 0.4664, 0.2553, 0.6709], ["B", 0.4828, 0.6288, 0.3615], ["O", 0.7569, 0.0751, 0.7067], ["O", 0.8323, 0.3479, 0.5398], ["O", 0.9096, 0.0354, 0.2804], ["O", 0.6867, 0.9705, 0.2806], ["O", 0.2057, 0.0312, 0.81], ["O", 0.9412, 0.0136, 0.8278], ["O", 0.699, 0.1815, 0.603], ["Hf", 0.4972, 0.2003, 0.326], ["O", 0.6562, 0.6837, 0.4588], ["B", 0.8919, 0.8971, 0.8081], ["O", 0.8821, 0.743, 0.243], ["O", 0.9861, 0.7979, 0.6859], ["O", 0.8699, 0.9042, 0.5306], ["O", 0.1484, 0.8576, 0.4418], ["O", 0.3759, 0.6373, 0.6524], ["O", 0.3245, 0.7824, 0.6895], ["O", 0.4749, 0.4044, 0.5031], ["O", 0.7823, 0.4815, 0.323], ["O", 0.8697, 0.5333, 0.4968], ["Hf", 0.1916, 0.3914, 0.8122], ["O", 0.1061, 0.6787, 0.7181], ["O", 0.9162, 0.0306, 0.7269], ["Hf", 0.8363, 0.436, 0.3831], ["O", 0.1067, 0.211, 0.5311], ["O", 0.2609, 0.2054, 0.7336], ["O", 0.8819, 0.3754, 0.4535], ["B", 0.4034, 0.9121, 0.708], ["O", 0.466, 0.5007, 0.578], ["O", 0.5748, 0.6549, 0.7699], ["Hf", 0.5721, 0.996, 0.4593], ["B", 0.8381, 0.0616, 0.4465], ["B", 0.9252, 0.2889, 0.4516], ["O", 0.0688, 0.7302, 0.3113], ["B", 0.8986, 0.8064, 0.5401], ["O", 0.3864, 0.6108, 0.4894], ["H", 0.4131, 0.7728, 0.2132], ["H", 0.8018, 0.7391, 0.2454], ["H", 0.5924, 0.0924, 0.2714], ["H", 0.9216, 0.058, 0.2457], ["H", 0.9381, 0.5516, 0.8514], ["H", 0.3293, 0.5761, 0.8879], ["H", 0.8584, 0.691, 0.897], ["H", 0.7513, 0.7164, 0.918]]}, "definitions": "The barrier for holes is the channel's valence edge less the insulator's, and that for electrons is the insulator's conduction edge less the channel's. By our own rule, the glass's valence edge passes over one filled level for every 20 anions, which in oxides usually puts it 0.2 to 0.7 eV under the highest, and with nitrogen can put it further. Its conduction edge passes over up to as many empty levels that are spread over fewer than ten atoms.", "run_times": ["r²SCAN and HSE06 on the channel in our DFT code, 2 runs (3 to 12 atoms): 17 to 235 s each on 16 vCPUs (AMD EPYC, Intel Xeon).", "melt, quench and vibrations of the glass with PET-MAD, 6 runs (116 atoms): 936 to 1,379 s each on 4 vCPUs (Intel Xeon).", "r²SCAN relaxation of the glass in our DFT code, 6 runs (116 atoms): 225 to 926 s each on 16 vCPUs (AMD EPYC).", "levels of the glass in our DFT code, once with HSE06 and twice with dielectric-dependent PBE0, 6 runs (116 atoms): 407 to 708 s each on 16 vCPUs (AMD EPYC, Intel Xeon).", "melt and quench of the film with PET-MAD, 16 runs (174 atoms): 967 to 1,529 s each on 4 vCPUs (Intel Xeon).", "relaxation of the sheet on the film with PET-MAD and D3, 16 runs (210 atoms): 500 to 803 s each on 4 vCPUs (AMD EPYC).", "r²SCAN+rVV10 relaxation of the stack in our DFT code, 16 runs (210 atoms): 131 to 244 s each on 16 vCPUs (AMD EPYC)."]}